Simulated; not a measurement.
{"formula": "TlGaTe2", "space_group": "I4/mcm", "property": "the elastic constants, and the bulk, shear and Young's moduli, in a hybrid", "method": {"name": "small strains in a hybrid, starting from the crystal as relaxed in HSEsol", "program": "dft", "run_in": "HSEsol", "as_run": ["The DFT code strained the relaxed crystal in HSEsol. Its stresses are corrected for a coarse k-mesh by runs of r²SCAN."], "in_general": "The crystal is strained slightly along each independent direction, in the hybrid that relaxed it and its own magnetic order. Each cell's atoms are relaxed on a coarse k-mesh, and r²SCAN's change of stress on a fine one corrects for that, except in a magnetic or correlated insulator, or where a strain nearly closes r²SCAN's gap. The moduli are Hill's means at 0 K. The DFT code relaxes the crystal and each strained cell's atoms, and gives the stresses. Our own scripts combine them and fit the constants."}, "notes": ["The DFT code strained the relaxed crystal in HSEsol. Its stresses are corrected for a coarse k-mesh by runs of r²SCAN."], "structure": {"cell": {"a": 8.395, "c": 6.776}, "sites": [["Tl", "4a", 0, 0, 0.25], ["Ga", "4b", 0, 0.5, 0.25], ["Te", "8h", 0.1696, 0.6696, 0]], "relaxed_in": "HSEsol", "starting_structure": "a measured one from the Crystallography Open Database"}, "values": {"bulk_modulus_in_GPa": 29, "shear_modulus_in_GPa": 17, "Young's_modulus_in_GPa": 42}, "notes_on_the_results": {"notes": ["Elastic constants in GPa (atoms relaxed under strains of about 1%, x along a and y in the plane of a and b): C₁₁ = 43.4, C₁₂ = 18.7, C₁₃ = 16.3, C₃₃ = 73.8, C₄₄ = 17.8, C₆₆ = 14.2.", "A polycrystal, by Hill's mean: bulk modulus 28.6 GPa, shear modulus 16.7 GPa, Young's modulus 42.0 GPa, Poisson's ratio 0.26.", "Held at the hybrid's lattice and not its own, and with its atoms relaxed, r²SCAN gives a bulk modulus of 34.5 GPa and a shear modulus of 18.6 GPa."]}, "run_times": {"this_calculation": ["r²SCAN relaxation in a fixed cell for the elastic constants, 5 runs (8 atoms, 6×6×6 k-mesh): from 7 s (3 steps) to 63 s (6 steps) on 16 vCPUs (AMD EPYC), summing to 1.7 min.", "HSEsol relaxation in a fixed cell for the elastic constants, 4 runs (8 atoms, 45 k-points, 3 steps): 91 s to 2.6 min each on 16 vCPUs (AMD EPYC), summing to 8.1 min.", "r²SCAN single point for the elastic constants, 8 runs (8 atoms): from 5 s (45 k-points) to 12 s (6×6×6 k-mesh) on 4 vCPUs (AMD EPYC), summing to 65 s.", "Together these used 2.7 vCPU-hours."]}}